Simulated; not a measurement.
{"material": "amorphous La₅₂Al₄₈ oxynitride with 29% N", "nominal_atomic_percent": {"Al": 20.78, "La": 22.51, "N": 16.45, "O": 40.26}, "how_its_cells_were_made": "The learned potential PET-MAD-S 1.6 cooled 6 melts of about 98 atoms (starting temperature 3400 to 4200 K) at 76 to 93 K/ps, with its pressure corrected to DFT's, to 45% of their starting temperature, and then to 300 K in a few ps. VASP, in r²SCAN+rVV10 without spin, then relaxed each glass's atoms and volume at 0 K. Springs kept the hot anions from pairing. So fast a quench leaves more disorder than a real glass has, and the composition may really crystallise or unmix.", "cell": "Number 4 of 6. One cell's values scatter about the glass's.", "atoms_in_the_cell": {"Al": 20, "La": 22, "N": 16, "O": 39}, "structure": {"method": "A learned potential's quench, last relaxed in r²SCAN+rVV10 by our DFT code.", "cubic_cell_side_angstrom": 11.311, "positions_angstrom": {"Al": [[6.8, 7.57, 4.62], [6.08, 9.85, 0.05], [1.28, 4.07, 11.05], [10.81, 0.93, 3.94], [3.91, 8.64, 4.94], [5.86, 4.7, 10.03], [8.09, 5.28, 2.87], [6.55, 5.58, 7.0], [5.12, 7.13, 9.95], [8.57, 9.4, 6.69], [1.17, 3.13, 8.35], [8.78, 3.19, 5.29], [10.7, 7.84, 8.39], [8.02, 3.83, 0.74], [4.28, 5.71, 4.74], [7.98, 0.68, 1.87], [7.53, 7.27, 8.74], [1.95, 1.91, 1.82], [6.94, 2.44, 6.71], [3.55, 4.77, 1.25]], "La": [[5.16, 10.16, 8.34], [11.17, 6.86, 0.17], [2.38, 0.04, 5.69], [8.93, 9.19, 2.67], [4.25, 10.95, 2.42], [4.14, 2.87, 7.52], [6.34, 11.3, 5.11], [0.76, 10.04, 2.5], [1.93, 6.84, 3.05], [9.68, 4.6, 8.47], [3.75, 1.46, 10.66], [10.82, 3.76, 2.73], [7.25, 1.67, 9.57], [2.35, 6.71, 7.68], [1.54, 3.57, 5.36], [10.11, 6.61, 5.23], [10.81, 1.03, 11.08], [5.24, 2.93, 3.36], [5.54, 7.15, 1.63], [8.75, 9.51, 10.2], [2.53, 9.36, 10.69], [10.23, 1.0, 7.21]], "N": [[6.61, 8.23, 10.42], [1.1, 1.83, 3.44], [2.03, 0.19, 0.94], [6.39, 0.71, 2.78], [1.73, 5.3, 1.05], [3.55, 2.83, 1.51], [6.04, 6.08, 8.71], [8.64, 2.79, 7.2], [9.73, 0.22, 2.58], [5.91, 1.11, 7.38], [8.97, 4.71, 4.31], [3.16, 7.03, 5.38], [4.76, 5.69, 11.2], [4.15, 5.65, 2.87], [4.59, 9.23, 0.93], [5.86, 0.04, 10.32]], "O": [[0.59, 2.76, 0.79], [10.16, 9.06, 0.68], [8.21, 8.44, 5.2], [0.14, 11.03, 5.06], [9.31, 7.23, 9.39], [10.19, 2.27, 4.85], [1.84, 1.86, 7.13], [11.13, 2.18, 9.17], [10.8, 7.98, 3.4], [4.13, 1.04, 4.59], [0.71, 8.07, 9.53], [0.07, 4.93, 10.08], [5.95, 6.24, 5.43], [2.21, 3.13, 9.85], [7.65, 10.35, 0.92], [7.37, 8.85, 7.86], [1.49, 8.29, 1.21], [8.43, 11.05, 6.18], [4.19, 9.84, 6.18], [2.76, 9.51, 3.84], [3.13, 11.05, 9.15], [7.19, 2.38, 4.95], [5.52, 8.67, 4.08], [11.29, 3.76, 7.1], [9.22, 5.03, 1.41], [8.46, 2.09, 0.74], [5.22, 3.11, 9.64], [6.89, 4.27, 2.04], [7.56, 4.18, 10.41], [2.38, 4.49, 7.63], [7.55, 6.97, 3.09], [9.24, 0.31, 9.46], [10.07, 9.25, 7.58], [6.08, 3.94, 6.92], [11.28, 6.67, 7.25], [3.91, 4.04, 5.23], [0.53, 5.28, 4.13], [8.2, 6.2, 7.21], [3.81, 8.01, 9.16]]}}, "density": {"method": "The volume that VASP's r²SCAN+rVV10 gave after the learned potential's quench.", "known_error": "It was 4% from the measured density (root mean square) in 45 oxide glasses and dense films.", "g_per_cm3": 5.1}, "thermal_conductivity": {"method": "Calculated by the harmonic theory of Allen and Feldman, in r²SCAN+rVV10 without spin, by our plane-wave PAW DFT code. That relaxed the cell's atoms again at its volume, to 0.003 eV/Å, and found its force constants by perturbation theory, at 500 eV and Γ. They were interpolated to 4×4×4 wavevectors, with the long-ranged forces of the Born charges. A mode's diffusivity sums its couplings to the others by the heat flux, and we gave that sum's delta function a Gaussian's standard deviation of 1.1 meV, which is four spacings of the lower half of the modes. The modes have Bose–Einstein statistics, and the structure is frozen at every temperature. Anharmonicity, the long free paths of sound waves, any electrons' heat and a film's interfaces are left out.", "known_error": "It usually reads low, and it failed its check on films. For about 55 bulk oxide glasses at room temperature, it gave a median 0.8 of the measured value, and 0.65 to 1.1 for eight in ten. About a quarter of those were measured as diffusivities, which we multiplied by our own heat capacities. For 19 oxide and nitride films the median was 0.8 too, but that range was 0.5 to 1.6, and it predicted the changes between one laboratory's films no better than assuming none. In–Zn and In–Ga–Zn oxides read 0.45 to 0.75, and no oxide of Hf or Zr could be checked. Other temperatures are nearly unchecked, and the cold values can be much lower still, as Si₃N₄'s was at 100 K.", "at_300_k_w_per_m_k": 0.751, "along_x_y_and_z_at_300_k_w_per_m_k": [0.722, 0.761, 0.77], "by_temperature_w_per_m_k": {"100 K": 0.363, "150 K": 0.511, "200 K": 0.62, "250 K": 0.697, "300 K": 0.751, "400 K": 0.818, "500 K": 0.855, "600 K": 0.877}}, "dielectric_response": {"method": "Perturbation theory in r²SCAN+rVV10 by our DFT code, on a shifted 2×2×2 mesh, with the ions' part from the harmonic modes at Γ. One soft mode can dominate that part in a cell.", "known_error": "These weren't themselves checked against measurements. In 356 oxide cells both constants were a median 2% above those of a method in VASP, whose static constant erred by about 25% against measured oxides. That one was 1.6 to 1.8 times too high for five of nine films with much La or Zr, and only 0.4 to 0.6 of the four highest measured constants, those of Nb₂O₅, SrTa₂O₆, LaLuO₃ and a bismuth borate.", "electronic_dielectric_constant": 4.33, "static_dielectric_constant": 19.8, "mean_born_charges_e": {"Al": 2.59, "La": 3.95, "N": -2.83, "O": -2.4}}, "run_times": ["r²SCAN+rVV10 relaxation, perturbation theory with a field and Allen–Feldman sums in our DFT code (97 atoms): 583 s on 16 vCPUs (AMD EPYC)."]}